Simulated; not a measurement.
{"formula": "Ba2CuF6", "space_group": "C2/m", "property": "altermagnetism and spin splitting", "method": {"name": "r²SCAN+U (U = 3 eV on Cu)", "program": "dft", "known_error": "Its classing of a given order agreed with a second analysis for all 137 antiferromagnets in our tests, so it is as sure as the calculated order and structure."}, "notes": ["The remaining notes are on the crystal's structure and ground state.", "In our tests on five chlorides and bromides, the gap in r²SCAN with a U was up to 1.5 eV too narrow. We have tested no fluoride, whose gap may be several eV too narrow.", "r²SCAN+U can choose the wrong magnetic order, or give one to a crystal that really has none.", "With a U, an order of the d orbitals can distort a crystal far more than it really does."], "values": {"is_altermagnet": false, "largest_spin_moment_within_a_sphere_μB": 0.8}, "structure": {"cell": {"a": 10.419, "b": 5.598, "c": 4.49, "beta": 91.04}, "sites": [["Ba", "4i", 0.3352, 0, 0.2672], ["Cu", "2a", 0, 0, 0], ["F", "4i", 0.1897, 0, 0.7614], ["F", "8j", 0.079, 0.2507, 0.2317]], "relaxed_in": "r²SCAN+U (U = 3 eV on Cu)", "starting_structure": "a calculated one from the Alexandria database"}, "ground_state": {"method": "r²SCAN+U", "program": "dft", "energy_above_hull_meV_per_atom": 18, "magnetic_order": "antiferromagnetic"}, "notes_on_the_results": {"notes": ["In the calculated order, spins are opposed in all of the Cu–Cu pairs at 4.49 Å and in all at 5.60 Å. The real crystal's pattern can be another.", "It isn't an altermagnet, since a translation takes one spin's atoms to the other's, which makes the two spins' bands the same at every k-point. None of the orders that were searched is one.", "The remaining notes are on the crystal's structure and ground state.", "The crystal's relaxation began in space group P-3m1 with 9 atoms in the primitive cell, and didn't keep that symmetry.", "The crystal lies 18 meV per atom above another structure of this formula, a measured one (COD 7221242) in space group Cmce."]}}